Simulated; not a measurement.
{"formula": "TeO2", "space_group": "Fdd2", "property": "lattice thermal conductivity", "of": {"temperature_K": 600}, "method": {"name": "the phonons' Boltzmann equation by relaxation times, with three-phonon and isotope scattering, and wave-like tunnelling between branches, on forces from r²SCAN", "program": "The DFT code and phono3py 4.13, with our own scripts for the force constants", "known_error": "In our tests near 300 K, some in PBEsol, crystals that were too anharmonic for this method or had imaginary modes came out at 0.3 to 4 times the measured value."}, "notes": ["Wavevectors q are in the reciprocal axes of the conventional cell.", "The values leave out spin–orbit coupling.", "The remaining notes are on the crystal's structure and ground state.", "The gap in r²SCAN is typically 20 to 30% too narrow, by our tests."], "caution": "Some of these results are doubtful; see the notes after them.", "structure": {"cell": {"a": 8.207, "b": 10.389, "c": 4.496}, "sites": [["Te", "8a", 0, 0, 0], ["O", "16b", 0.1015, 0.1879, 0.9641]], "relaxed_in": "r²SCAN", "starting_structure": "a calculated one from the Alexandria database"}, "values": {"conductivity_W_per_m_K": null}, "ground_state": {"method": "r²SCAN", "program": "dft", "energy_above_hull_meV_per_atom": 15, "magnetic_order": "none"}, "notes_on_the_results": {"notes": ["The conductivity isn't settled, since the fitted force constants give imaginary phonons, among them a long sound wave of 4i cm⁻¹ at q = (0, 0, 1/9) (in the Brillouin zone of Fdd2), moving the atoms mostly along a, with 80% of its kinetic energy on Te and 20% on O, which may be the fit's error or a real instability.", "With the imaginary modes simply left out, phono3py gives 3.4 W/(m K) at 600 K, as a mean over directions, with principal values from 1.2 to 5.3. That is by relaxation times and tunnelling, and without four-phonon scattering. It may be far off, and counts as no value. In our test in DFT, five real crystals with modes of up to 110i cm⁻¹ came out at 0.3 to 1.9 times their measured conductivities.", "A separate calculation of its harmonic spectrum, by frozen waves, found no imaginary mode at its own wavevectors.", "The remaining notes are on the crystal's structure and ground state.", "The crystal lies 15 meV per atom above another structure of this formula, a measured one (COD 1520934) in space group P2_12_12_1.", "Another structure of this formula, a measured one (COD 1530871) in space group P4_32_12, lies 14 meV per atom below the crystal."]}, "run_times": {"this_property": ["Drawing of randomly displaced supercells: 1 s on 4 vCPUs (Intel Xeon).", "r²SCAN single point, 248 runs: from 5 s (18 atoms, 2×2×2 k-mesh) to 22 s (30 atoms, 12 k-points) on 4 vCPUs (AMD EPYC), summing to 49 min.", "r²SCAN DFPT permittivity and Born charges with their ground state (6 atoms, 5×5×5 k-mesh, further k-points of its own for the field's response): 12 s on 4 vCPUs (AMD EPYC).", "phono3py, harmonic phonons, after a fit of force constants to given forces (6 atoms, 1,820 q-points): 38 s on 16 vCPUs (Intel Xeon).", "phono3py, phonon Boltzmann transport by relaxation times with three-phonon scattering, after a fit of force constants to given forces (6 atoms, 1,820 q-points): 3.2 min on 16 vCPUs (Intel Xeon).", "Together these used 4.3 vCPU-hours."]}}